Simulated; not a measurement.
{"formula": "Ag2SiP2", "space_group": "I-42d", "property": "second-order optical susceptibility", "method": {"name": "r²SCAN perturbation theory to third order, for the electrons at low frequency with the ions held", "program": "The DFT code, with our own scripts for the figures over directions", "known_error": "The error of these figures isn't known, since our tests against measurement counted no such run."}, "notes": ["The response has local fields but no excitons, and keeps r²SCAN's own gap, which is about 0.4 eV on its k-mesh, though a mesh can miss the band edges."], "caution": "Some of these results are doubtful; see the notes after them.", "values": {"powder_d_pm_per_V": null, "largest_d_with_pump_and_harmonic_polarised_alike_pm_per_V": null}, "structure": {"cell": {"a": 6.562, "c": 8.524}, "sites": [["Ag", "8d", 0.4483, 0.25, 0.125], ["Si", "4a", 0, 0, 0], ["P", "8d", 0.8302, 0.25, 0.125]], "relaxed_in": "r²SCAN", "starting_structure": "a calculated one from the Materials Project"}, "ground_state": {"method": "r²SCAN", "program": "dft", "energy_above_hull_meV_per_atom": 0, "magnetic_order": "none"}, "notes_on_the_results": {"notes": ["This run failed a check, so its figures are only in these notes, as calculated, and aren't given as values. In r²SCAN the least direct gap is only 0.38 eV, under our limit of 0.7 eV, below which a response of third order depends strongly on the gap, and may not be converged.", "d = χ⁽²⁾/2 in pm/V, with x, y and z along a, b and c: d₁₄ = −22.8, and symmetry gives the rest.", "Kurtz and Perry's root mean square over orientations, as for a powder, is 19.3 pm/V. With the pump and its harmonic polarised alike, d reaches 26.4 pm/V, at θ = 55° from z and φ = 45° from x.", "The electrons' refractive index at low frequency is 3.530 for light polarised across c and 3.520 along it. Miller's ratio, the powder's d over the cube of the mean susceptibility of 11.4, is 0.013 pm/V. The run bounds its own numerical error at 0.15 pm/V in an entry of d.", "The remaining notes are on the crystal's structure and ground state.", "In r²SCAN, a gap as narrow as this crystal's is often half the real one, or less."]}, "run_times": {"this_property": ["r²SCAN DFPT Raman tensors and χ⁽²⁾ with their ground state (10 atoms, 4×4×4 k-mesh, 7×7×7 k-mesh for the density and further k-points of its own for the field's response): 6.5 min on 16 vCPUs (Intel Xeon)."]}}